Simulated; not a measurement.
{"title": "HCl breaking the Si–O back bond of (*O)₂SiCl₂, with H₂O as the proton's relay, on amorphous SiO₂ with 4.1 OH per nm² (after 1 HCl), at site 1", "sort": "cleavage of a back bond", "process": "chemical etching, by neutral molecules or atoms in a vacuum, with no ions, light or solvent", "equation": "(*O)₂SiCl₂ + HCl(g) + H₂O(g) → (*O)SiCl₃ + *OH + H₂O(g)", "notation": "A star marks an atom that is bound to the rest of the solid, a dot a dangling bond, and (g) one molecule or atom in the gas.", "surface": "amorphous SiO₂ with 4.1 OH per nm². On the reacting Si atom, Cl took the place of OH. The surface had already been through (*O)₃SiCl + HCl(g) → (*O)₂SiCl₂ + *OH. Each earlier step gave the lowest such product that a search found, whatever its barrier. The values are those of this slab's site 1 alone, and a glass's other sites can differ widely, even with the same formula.", "molecules": ["HCl, hydrogen chloride", "H₂O, water"], "series": [{"series": "A molecule breaks one of a surface atom's bonds (the etchant: HCl; the surface: amorphous SiO₂ with 4.1 OH per nm²; the site: 1; the bond: to *O (a back bond); the atom's end groups: Cl₂; the atom's bonds to the solid: 2; the earlier steps: 1 × HCl)", "what_changes": "the proton's relay", "here": "H₂O"}, {"series": "A molecule breaks one of a surface atom's bonds (the etchant: HCl; the proton's relay: H₂O; the atom's end groups: Cl₂; the atom's bonds to the solid: 2; the earlier steps: 1 × HCl; the kind of bond: one to the solid)", "what_changes": "the surface and its site", "here": "amorphous SiO₂ with 4.1 OH per nm²; site 1; (*O)₂SiCl₂; bond to *O (a back bond)"}, {"series": "A molecule breaks one of a surface atom's bonds (the etchant: HCl; the proton's relay: H₂O; the surface: amorphous SiO₂ with 4.1 OH per nm²; the site: 1; the atom's end groups at first: Cl; the kind of bond: one to the solid; the earlier steps' gas: HCl)", "what_changes": "the number of earlier steps on that atom", "here": "1, (*O)₂SiCl₂, bond to *O (a back bond)"}, {"series": "A molecule breaks one of a surface atom's bonds (the etchant: HX; the proton's relay: H₂O; the surface: amorphous SiO₂ with 4.1 OH per nm²; the site: 1; the bond: to *O (a back bond); the atom's end groups: X₂; the atom's bonds to the solid: 2; the earlier steps: 1 × HX)", "what_changes": "the halogen X", "here": "Cl"}], "method": {"slab": "The slab was cut from a glass that the learned potential PET-MAD-S 1.6 quenched from the melt, and that r²SCAN+rVV10 relaxed to zero stress. Its lower part is held, and the cut bonds there are capped with H or OH. That potential chose which silanols to condense, and annealed the top, and r²SCAN+rVV10 then chose among several forms. For this record DFT relaxed all but the 34 held atoms of the slab's 102 (Si₂₉H₁₂O₅₉Cl₂), in a periodic cell of 12.05 by 12.04 Å at 91° (1.45 nm²) that is 27.5 Å high. The cell's sides and the held atoms' places were set beforehand, with our DFT code, another plane-wave PAW code.", "dft": "Plane-wave PAW DFT in VASP 6.6.1, with a cutoff of 500 eV, the Γ point alone, Gaussian smearing of 0.01 eV and a dipole correction. Each gas is one molecule in a box, at the same cutoff. The PAW datasets are VASP's Cl_h, H_GW, O_GW_new and Si, whose projectors are applied in real space on slabs. Structures were converged on r²SCAN+rVV10's own forces, to 0.03 eV/Å unless a doubt says otherwise, by our optimiser, in which a learned potential only chooses the next point. Each energy is then a single point from a fresh start, with its total moment held at a whole number. Where a closed shell on a slab had orbitals that polarise easily, or a narrow gap, a start with opposed moments was tried too, and a triplet if that won, if the gap was narrow or, in r²SCAN+rVV10, if one atom had filled and empty levels close together. A molecule with a small gap was tried at other total moments. Other methods began from r²SCAN+rVV10's moments, and on a slab kept an open shell's total. The lowest state is given, and that search can miss a lower one. The values in HSE06-D3(BJ), rev-vdW-DF2 and RPBE are such single points on r²SCAN+rVV10's structures, and not those methods' own minima or saddles. RPBE has no dispersion term, so can put a state that dispersion binds, as it does a large adsorbed molecule, far too high. Short launches in RPBE start each run, seed its spins, and print the charges of r²SCAN+rVV10's orbitals, which they then hold still. Their energies and forces, of which VASP can warn, aren't used. HSE06's exact exchange is on VASP's coarser grid (PRECFOCK = Fast), which by an estimate puts about 1% of such cases off by 0.02 to 0.05 eV, or over 10% of a small value.", "search": "Paths were searched with the potential PET-MAD (PET-MAD-S 1.6, learned from r²SCAN without spin), with D3(BJ) added. From 2 choices of reacting atoms it relaxed 230 poses with the bonds half made, tried to climb from 28 of them to saddles, and drove the bonds from 16 other starts, and found 29 paths, repeats included. 7 of the lowest paths were then tried in DFT. The record gives one that runs downhill from the gas if there is one, and otherwise the lowest, preferring those without side reactions. Each saddle has a negative curvature in DFT, and was followed down on both sides. A lower path, or another reaction altogether, may exist. Any barrier between the gas and the path's start wasn't searched for in DFT. Beside those counts, a second search from 40 new starts, with another learned potential, offered DFT two further paths. The lowest product was also sought by a second search, from new starts. Adsorbed forms were then sought again, by 236 relaxations on PET-MAD, this time also keeping those in which a proton passes to a base. DFT relaxed none of the new forms.", "clusters": "A value “on a cluster” is the slab's in HSE06-D3(BJ), plus the named method's less HSE06-D3(BJ)'s on H7Cl3O3Si2, which is cut from each structure around the reacting atoms, with H on its 4 cut bonds. A gas is its own cluster. Those runs are PySCF's, all-electron and scalar-relativistic (X2C), with density fitting and no counterpoise correction. The functionals are in x2c-TZVPPall with added diffuse functions, and the VV10 and rVV10 terms are evaluated on densities that were converged without them. CCSD(T) is on restricted Hartree–Fock orbitals in x2c-TZVPPall, with a frozen core, and without the empty natural orbitals that MP2 and HSE06 hardly fill. MP2 adds those orbitals and the step to x2c-QZVPPall with diffuse functions, without extrapolating. Whatever the cluster leaves out, such as most of a molecule's binding by dispersion, stays the hybrid's. As a test of the cut, the change from r²SCAN+rVV10 to HSE06-D3(BJ) in the barrier differs by 0.01 eV between cluster and slab, or 1% of that value. In six steps of deposition, ωB97M-V's values on a cluster lay a mean 0.07 eV (6%) from its values on the whole slab in our DFT code, mostly binding more, and 0.19 eV (25%) for one adsorption.", "zero_point_terms": "They are harmonic, from the vibrations of 11 atoms at and around the reacting bonds, with all the others held. DFT's are from central differences of 0.03 Å, which soften the turning of an X–H, so that a free H₂'s or HF's reads up to about 200i cm⁻¹. "}, "known_errors": ["Where 17 saddles from the same search were set against experiments, mostly for small molecules on silicon and metals, r²SCAN+rVV10's energy from the gas was off by 0.38 eV on average (70% of their mean size), and too low in 16. Against seven measured activation energies of eliminations from silanes, halodisilanes and germanes in the gas, r²SCAN+rVV10 with zero-point terms was off by 0.18 eV on average (8%), and missed our mark on the changes between like reactions (0.28 eV off, or about 100% of their mean size). On those molecules ωB97M-V (7%) and CCSD(T) (5%) met our marks. The highest step of one atom's removal didn't predict the measured activation energies of eight whole etches of Si and SiO₂, and missed our mark. Three of those, all by halogens or their atoms, had a stage for which no path to a stable product was found, and the other five were off by 0.8 eV on average (about 80%). These checks, and any counts of repeated searches, are from calculations in our DFT code, another code. The quickest 26 of 28 steps that were searched afresh in both codes had the same sort of outcome, though in one a search found only a part of the path. Their r²SCAN+rVV10 barriers and other energies differed by a mean 0.018 eV (under 2%), and by at most 0.05 eV but for two reaction energies (0.13 and 0.28 eV), whose searches probably found different products. The other 2 weren't compared.", "In a random 44 steps with a whole barrier, a harder search from another seed moved that by a mean 0.04 eV (3%), and lowered no highest saddle by over 0.05 eV, but in two it found only a barrier 0.3 or 0.5 eV (5 or 48%) higher. Of eight with a partial or stray path, it lowered one by 1.05 eV (75% of those barriers' mean). Of 11 with no barrier, it gave a saddle in one. ", "Energies are electronic ones, extrapolated to no smearing, with no zero-point, thermal or entropy terms and no spin–orbit coupling. They hold for this slab and coverage, and the slab's size wasn't varied for this case.", "A lower adsorbed form may still lie nearby. ", "A surface that earlier steps prepared may not be in its lowest form. "], "doubts": ["This is one patch of 1.5 nm² of one glass, whose sites differ from each other and from other patches'. It has strained small rings, and hollows about 5 Å deep."], "reacting_bonds": {"mechanism_searched": "The reacting Si atom gains Cl, and the O atom from which it parts gains H. The proton goes by way of H₂O, which takes it and gives up one of its own.", "site_and_mechanism": "by a relay", "bonds_to_form": ["Si74–Cl103", "O105–H104", "O77–H106"], "bonds_to_break": ["Cl103–H104", "O105–H106", "Si74–O77"]}, "outcome": "Two saddles were found on the path. The step's largest rise is from the adsorbed complex to the products apart.", "values": [{"quantity": "barrier", "definition": "The energy of saddle 1 less that of the adsorbed complex. It's the path's largest rise from a minimum to a later saddle. The path itself starts 0.31 eV above the latter, and no barrier between those two was calculated. Each method takes its own largest such value, among the sound states that it calculated, so in rev-vdW-DF2 and RPBE it's from the adsorbed complex to saddle 2.", "eV": {"r²SCAN+rVV10": 0.96, "CCSD(T) on a cluster": 1.08, "HSE06-D3(BJ)": 1.02, "rev-vdW-DF2": 0.91, "RPBE": 1.2, "ωB97M-V on a cluster": 0.98}, "agreement": "The slab's 3 methods with dispersion span 0.11 eV, or 11% of r²SCAN+rVV10's value.", "zero_point_term_to_add_eV": {"r²SCAN+rVV10": 0.07}}, {"quantity": "saddle's energy from the gas", "definition": "The energy of saddle 1 less that of the reactants apart. It's negative where the saddle lies below the gas's level.", "eV": {"r²SCAN+rVV10": -0.31, "CCSD(T) on a cluster": 0.09, "HSE06-D3(BJ)": -0.19, "rev-vdW-DF2": -0.31, "RPBE": 0.81, "ωB97M-V on a cluster": -0.1}, "agreement": "The slab's 3 methods with dispersion agree on the sign, and span 0.12 eV, or 39% of r²SCAN+rVV10's value. RPBE, without dispersion, has the opposite sign to r²SCAN+rVV10. CCSD(T) on a cluster has the opposite sign to r²SCAN+rVV10.", "zero_point_term_to_add_eV": {"r²SCAN+rVV10": 0.21}}, {"quantity": "reverse barrier", "definition": "The energy of saddle 1 less that of the path's end. It's the largest such rise on the way back from the path's end. Each method takes its own largest such value, among the sound states that it calculated, so in RPBE it's from the path's end to saddle 2.", "eV": {"r²SCAN+rVV10": 0.39, "CCSD(T) on a cluster": 0.59, "HSE06-D3(BJ)": 0.47, "rev-vdW-DF2": 0.39, "RPBE": 1.03, "ωB97M-V on a cluster": 0.48}, "agreement": "The slab's 3 methods with dispersion span 0.08 eV, or 21% of r²SCAN+rVV10's value.", "zero_point_term_to_add_eV": {"r²SCAN+rVV10": -0.01}}, {"quantity": "largest rise", "definition": "Each method's own largest rise from one state to a later one, between the reactants and the products, among the states that it calculated. In r²SCAN+rVV10 it's from the adsorbed complex to the products apart.", "eV": {"r²SCAN+rVV10": 1.13, "CCSD(T) on a cluster": 1.08, "HSE06-D3(BJ)": 1.07, "rev-vdW-DF2": 1.04, "RPBE": 1.2, "ωB97M-V on a cluster": 1.01}, "agreement": "The slab's 3 methods with dispersion span 0.09 eV, or 8% of r²SCAN+rVV10's value.", "zero_point_term_to_add_eV": {"r²SCAN+rVV10": -0.01}}, {"quantity": "adsorption energy", "definition": "The energy of the adsorbed complex less that of the reactants apart. It's negative where the gas binds, and includes a proton's move to a base. Only places near the reacting sites were searched.", "eV": {"r²SCAN+rVV10": -1.27, "CCSD(T) on a cluster": -0.99, "HSE06-D3(BJ)": -1.2, "rev-vdW-DF2": -1.22, "RPBE": -0.38, "ωB97M-V on a cluster": -1.08}, "agreement": "The slab's 3 methods with dispersion agree on the sign, and span 0.07 eV, or 6% of r²SCAN+rVV10's value. RPBE, without dispersion, has the same sign as r²SCAN+rVV10.", "zero_point_term_to_add_eV": {"r²SCAN+rVV10": 0.14}}, {"quantity": "reaction energy", "definition": "The energy of the products apart less that of the reactants apart. It's negative where the step releases energy. The surface after was relaxed from this path's end, and may not be in its lowest form.", "eV": {"r²SCAN+rVV10": -0.14, "CCSD(T) on a cluster": 0.0, "HSE06-D3(BJ)": -0.13, "rev-vdW-DF2": -0.17, "RPBE": -0.04, "ωB97M-V on a cluster": -0.07}, "agreement": "The slab's 3 methods with dispersion agree on the sign, and span 0.04 eV, or 29% of r²SCAN+rVV10's value. RPBE, without dispersion, has the same sign as r²SCAN+rVV10.", "zero_point_term_to_add_eV": {"r²SCAN+rVV10": 0.12}}, {"quantity": "reaction energy before anything leaves", "definition": "The energy of the path's end less that of the reactants apart.", "eV": {"r²SCAN+rVV10": -0.7, "CCSD(T) on a cluster": -0.5, "HSE06-D3(BJ)": -0.66, "rev-vdW-DF2": -0.7, "RPBE": -0.22, "ωB97M-V on a cluster": -0.58}, "agreement": "The slab's 3 methods with dispersion agree on the sign, and span 0.04 eV, or 6% of r²SCAN+rVV10's value. RPBE, without dispersion, has the same sign as r²SCAN+rVV10.", "zero_point_term_to_add_eV": {"r²SCAN+rVV10": 0.22}}, {"quantity": "desorption energy of what leaves", "definition": "The energy of the products apart less that of the path's end. It includes the surface's relaxation afterwards, and no barrier to it was searched for.", "eV": {"r²SCAN+rVV10": 0.56, "CCSD(T) on a cluster": 0.5, "HSE06-D3(BJ)": 0.53, "rev-vdW-DF2": 0.53, "RPBE": 0.18, "ωB97M-V on a cluster": 0.51}, "agreement": "The slab's 3 methods with dispersion agree on the sign, and span 0.03 eV, or 5% of r²SCAN+rVV10's value. RPBE, without dispersion, has the same sign as r²SCAN+rVV10.", "zero_point_term_to_add_eV": {"r²SCAN+rVV10": -0.09}}], "rate_constants": {"about": "log₁₀ of rates in s⁻¹ over one saddle at one site, by harmonic transition-state theory. Each takes its method's energies, and r²SCAN+rVV10's quantum vibrations of the atoms that the zero-point terms cover, with those under 50 cm⁻¹ raised to that. The spread is that of the methods with dispersion. It isn't the whole error, since tunnelling, other paths, anharmonic motion and the other atoms' entropy are left out. None is given where a barrier is too low for the theory, or from a molecule that the method binds by under 3kT. They haven't been checked against measurements, and aren't rates of growth or etching.", "tables": [{"of": "From the adsorbed complex over saddle 1. The molecule can desorb instead, so this doesn't rank gases by how readily they react. The products lie above this saddle, so the whole step can be far slower.", "rates": [{"celsius": 25, "log10_per_second": {"r²SCAN+rVV10": -5.6, "CCSD(T) on a cluster": -7.6, "HSE06-D3(BJ)": -6.6, "rev-vdW-DF2": -4.7, "RPBE": -9.5, "ωB97M-V on a cluster": -5.9}, "spread_in_decades": 2.9}, {"celsius": 250, "log10_per_second": {"r²SCAN+rVV10": 1.8, "CCSD(T) on a cluster": 0.7, "HSE06-D3(BJ)": 1.3, "rev-vdW-DF2": 2.4, "RPBE": -0.4, "ωB97M-V on a cluster": 1.6}, "spread_in_decades": 1.7}, {"celsius": 600, "log10_per_second": {"r²SCAN+rVV10": 5.7, "CCSD(T) on a cluster": 5.0, "HSE06-D3(BJ)": 5.4, "rev-vdW-DF2": 6.0, "RPBE": 4.4, "ωB97M-V on a cluster": 5.6}, "spread_in_decades": 1.0}]}, {"of": "Backwards from the path's end over saddle 1. The molecule can desorb instead, so this doesn't rank gases by how readily they react.", "rates": [{"celsius": 25, "log10_per_second": {"r²SCAN+rVV10": 5.0, "CCSD(T) on a cluster": 1.7, "HSE06-D3(BJ)": 3.6, "rev-vdW-DF2": 5.1, "RPBE": -5.7, "ωB97M-V on a cluster": 3.4}, "spread_in_decades": 3.4}, {"celsius": 250, "log10_per_second": {"r²SCAN+rVV10": 7.5, "CCSD(T) on a cluster": 5.6, "HSE06-D3(BJ)": 6.7, "rev-vdW-DF2": 7.5, "RPBE": null, "ωB97M-V on a cluster": 6.6}, "spread_in_decades": 1.9}, {"celsius": 600, "log10_per_second": {"r²SCAN+rVV10": 8.7, "CCSD(T) on a cluster": 7.6, "HSE06-D3(BJ)": 8.3, "rev-vdW-DF2": 8.8, "RPBE": null, "ωB97M-V on a cluster": 8.2}, "spread_in_decades": 1.2}]}]}, "notes": ["In the adsorbed complex a proton is already shared or has passed to a base, and no other bond has changed. That is the lowest state found before the highest saddle.", "A separate search over sites and conformers found no product of this equation alone that lies more than 0.05 eV below this path's."], "states": {"about": "All of these are r²SCAN+rVV10's, unless a key names another method. An atom's number is its place in the cell, and a bonded neighbour is any atom within about 1.3 times the sum of the covalent radii, which at a saddle can be a mere contact. Energies count from the surface before the step, with any arriving gas far away. An imaginary wavenumber is from DFT's curvature along a direction that the optimiser's model gave, so its size is roughly a lower limit. Stiff vibrations are the harmonic ones above 1300 cm⁻¹, of the atoms around the reacting bonds alone. A slab's gap and edges are those of the whole thin slab at its k-points, surface states and underside included, so they aren't the material's own. Where a molecule has no bound empty level, its LUMO is a state of its box. The dipole is the whole cell's, and is positive where its positive end is on top. Bader's charges are from VASP's smooth valence density, in basins that critic2 found, and in tests lay up to 0.23 e from those of our DFT code (about 6% of Si's, and 10% of H's). ", "in_order": [{"state": "the surface before the step", "is": "a minimum", "lengths_Å": {"Si74–O77": 1.61}, "bonded_neighbours_Å": {"Si74": "O78 1.60, O77 1.61, Cl100 2.02, Cl101 2.04", "O77": "Si74 1.61, Si69 1.62"}, "bader_charges_e": {"Si74": 3.11, "O77": -1.62}, "gap_eV": {"r²SCAN+rVV10": 6.35, "HSE06-D3(BJ)": 7.42}, "band_edges_from_the_vacuum_eV": {"r²SCAN+rVV10": {"highest_filled": -7.97, "lowest_empty": -1.63}, "HSE06-D3(BJ)": {"highest_filled": -8.91, "lowest_empty": -1.5}}, "dipole_e_Å": -0.27, "angles_deg": {"Si74–O77–Si69": 140}}, {"state": "the first arriving gas", "is": "a molecule of HCl", "lengths_Å": {"Cl103–H104": 1.28}, "stiff_vibrations_per_cm": [2979], "bonded_neighbours_Å": {"Cl103": "H104 1.28", "H104": "Cl103 1.28"}, "bader_charges_e": {"Cl103": -0.3, "H104": 0.3}, "homo_lumo_gap_eV": {"r²SCAN+rVV10": 7.79, "HSE06-D3(BJ)": 8.3}}, {"state": "the second arriving gas", "is": "a molecule of H₂O", "lengths_Å": {"O105–H106": 0.96}, "stiff_vibrations_per_cm": [1629, 3778, 3882], "bonded_neighbours_Å": {"O105": "H106 0.96, H107 0.96", "H106": "O105 0.96"}, "bader_charges_e": {"O105": -1.25, "H106": 0.62}, "homo_lumo_gap_eV": {"r²SCAN+rVV10": 7.19, "HSE06-D3(BJ)": 7.95}}, {"state": "the adsorbed complex", "is": "a minimum off the path, the lowest that was found before the step's heavy atoms react, which may lie at another site", "energy_eV": -1.27, "lengths_Å": {"O105–H104": 1.25, "Cl103–H104": 1.53, "O105–H106": 0.97, "H107–O63": 1.81, "Cl103–H99": 2.28}, "stiff_vibrations_per_cm": [1386, 1648, 3345, 3603], "bonded_neighbours_Å": {"O63": "H102 0.99, Si48 1.62", "H99": "O98 0.97", "Cl103": "H104 1.53", "H104": "O105 1.25, Cl103 1.53", "O105": "H106 0.97, H107 0.99, H104 1.25", "H106": "O105 0.97", "H107": "O105 0.99"}, "bader_charges_e": {"O63": -1.49, "H99": 0.68, "Cl103": -0.63, "H104": 0.55, "O105": -1.32, "H106": 0.71, "H107": 0.71, "sum over the atoms from the gas": 0.02}, "gap_eV": {"r²SCAN+rVV10": 5.56, "HSE06-D3(BJ)": 6.43}, "dipole_e_Å": -0.88}, {"state": "the path's start", "is": "a minimum", "energy_eV": -0.96, "lengths_Å": {"Si74–Cl103": 5.06, "O105–H104": 1.48, "O77–H106": 2.06, "Cl103–H104": 1.39, "O105–H106": 0.97, "Si74–O77": 1.64}}, {"state": "saddle 1", "is": "a saddle", "energy_eV": -0.31, "lengths_Å": {"Si74–Cl103": 2.35, "O105–H104": 1.03, "O77–H106": 1.86, "Cl103–H104": 1.88, "O105–H106": 0.99, "Si74–O77": 1.7}, "angles_deg": {"H104–Cl103–Si74": 101, "O77–Si74–Cl103": 85, "Cl103–H104–O105": 154, "H106–O105–H104": 96, "O105–H106–O77": 139, "Si74–O77–H106": 128}, "imaginary_wavenumber_per_cm": 214, "stiff_vibrations_per_cm": [1367, 1664, 1711, 2275, 2709, 3444], "bonded_neighbours_Å": {"Si74": "O78 1.69, O77 1.70, Cl100 2.04, Cl101 2.15, Cl103 2.35", "O77": "Si69 1.63, Si74 1.70", "Cl103": "Si74 2.35", "H104": "O105 1.03", "O105": "H106 0.99, H104 1.03, H107 1.05", "H106": "O105 0.99"}, "bader_charges_e": {"Si74": 3.02, "O77": -1.61, "Cl103": -0.7, "H104": 0.66, "O105": -1.31, "H106": 0.71}, "gap_eV": {"r²SCAN+rVV10": 5.47, "HSE06-D3(BJ)": 6.32}, "dipole_e_Å": -0.7}, {"state": "intermediate 1", "is": "a minimum", "energy_eV": -0.35, "lengths_Å": {"Si74–Cl103": 2.24, "O105–H104": 0.98, "O77–H106": 1.49, "Cl103–H104": 2.37, "O105–H106": 1.04, "Si74–O77": 1.73}}, {"state": "saddle 2", "is": "a saddle", "energy_eV": -0.32, "lengths_Å": {"Si74–Cl103": 2.17, "O105–H104": 0.97, "O77–H106": 1.2, "Cl103–H104": 2.88, "O105–H106": 1.22, "Si74–O77": 1.82}, "angles_deg": {"H104–Cl103–Si74": 106, "O77–Si74–Cl103": 84, "Cl103–H104–O105": 93, "H106–O105–H104": 109, "O105–H106–O77": 169, "Si74–O77–H106": 122}, "stiff_vibrations_per_cm": [1518, 1533, 1659, 2922, 3773], "bonded_neighbours_Å": {"Si74": "O78 1.66, O77 1.82, Cl100 2.04, Cl103 2.17, Cl101 2.19", "O77": "H106 1.20, Si69 1.66, Si74 1.82", "Cl103": "Si74 2.17", "H104": "O105 0.97", "O105": "H104 0.97, H107 1.01, H106 1.22", "H106": "O77 1.20, O105 1.22"}, "bader_charges_e": {"Si74": 3.02, "O77": -1.56, "Cl103": -0.73, "H104": 0.69, "O105": -1.3, "H106": 0.67}, "gap_eV": {"r²SCAN+rVV10": 5.52, "HSE06-D3(BJ)": 6.35}, "dipole_e_Å": -0.56}, {"state": "the path's end", "is": "a minimum", "energy_eV": -0.7, "lengths_Å": {"Si74–Cl103": 2.03, "O105–H104": 0.96, "O77–H106": 0.99, "Cl103–H104": 5.34, "O105–H106": 1.71, "Si74–O77": 3.31}, "stiff_vibrations_per_cm": [1628, 3236, 3553, 3798], "bonded_neighbours_Å": {"Si74": "O78 1.60, Cl100 2.01, Cl103 2.03, Cl101 2.04", "O77": "H106 0.99, Si69 1.60", "Cl103": "Si74 2.03", "H104": "O105 0.96", "O105": "H104 0.96, H107 0.98", "H106": "O77 0.99"}, "bader_charges_e": {"Si74": 3.01, "O77": -1.49, "Cl103": -0.73, "H104": 0.66, "O105": -1.34, "H106": 0.68}, "gap_eV": {"r²SCAN+rVV10": 6.16, "HSE06-D3(BJ)": 7.29}, "dipole_e_Å": -0.32}, {"state": "the surface after the step", "is": "a minimum", "lengths_Å": {"Si74–Cl103": 2.03, "O77–H106": 0.97, "Si74–O77": 3.46}, "stiff_vibrations_per_cm": [3597], "bonded_neighbours_Å": {"Si74": "O78 1.60, Cl100 2.01, Cl103 2.03, Cl101 2.04", "O77": "H106 0.97, Si69 1.61", "Cl103": "Si74 2.03", "H106": "O77 0.97"}, "bader_charges_e": {"Si74": 3.01, "O77": -1.49, "Cl103": -0.73, "H106": 0.68}, "gap_eV": {"r²SCAN+rVV10": 6.41, "HSE06-D3(BJ)": 7.48}, "band_edges_from_the_vacuum_eV": {"r²SCAN+rVV10": {"highest_filled": -8.08, "lowest_empty": -1.67}, "HSE06-D3(BJ)": {"highest_filled": -9.02, "lowest_empty": -1.54}}, "dipole_e_Å": -0.25}, {"state": "the leaving gas", "is": "a molecule of H₂O", "lengths_Å": {"O105–H104": 0.96}, "stiff_vibrations_per_cm": [1632, 3775, 3879], "bonded_neighbours_Å": {"H104": "O105 0.96", "O105": "H107 0.96, H104 0.96"}, "bader_charges_e": {"H104": 0.64, "O105": -1.25}, "homo_lumo_gap_eV": {"r²SCAN+rVV10": 7.2, "HSE06-D3(BJ)": 7.95}}]}, "structures": {"about": "Positions in Å of the reacting groups and the atoms that hold them, with the vacuum along +z. The minima and saddles are r²SCAN+rVV10's. The slab is periodic in its plane, so two bonded atoms may be printed a cell apart.", "the path's start": "Si69 6.30 -1.02 14.37; Si74 8.03 0.39 16.30; O77 6.85 0.29 15.17; O78 9.47 0.29 15.60; Cl100 7.82 -1.08 17.66; Cl101 7.82 2.16 17.24; Cl103 5.14 4.52 16.70; H104 4.89 3.45 15.85; O105 4.76 2.35 14.87; H106 5.27 1.62 15.25; H107 5.33 2.67 14.15", "saddle 1": "Si69 6.37 -1.04 14.42; Si74 7.97 0.76 16.22; O77 6.78 0.41 15.06; O78 9.15 -0.08 15.34; Cl100 7.82 -0.48 17.85; Cl101 9.37 2.35 16.61; Cl103 6.40 2.27 17.09; H104 5.33 2.57 15.57; O105 4.96 2.35 14.63; H106 5.27 1.41 14.63; H107 5.64 2.80 13.97", "saddle 2": "Si69 6.35 -1.07 14.42; Si74 7.99 0.86 16.30; O77 6.70 0.40 15.10; O78 9.07 0.12 15.27; Cl100 7.62 -0.48 17.79; Cl101 9.58 2.11 17.13; Cl103 6.65 2.51 16.77; H104 4.43 2.27 14.94; O105 4.97 1.86 14.26; H106 5.82 1.16 14.79; H107 5.55 2.57 13.84", "the path's end": "Si69 6.34 -0.94 14.41; Si74 9.26 0.51 17.22; O77 6.77 0.47 15.03; O78 9.66 0.21 15.70; Cl100 8.17 -1.02 17.96; Cl101 10.97 0.68 18.32; Cl103 8.22 2.23 17.43; H104 3.95 1.84 14.25; O105 4.73 2.20 14.69; H106 6.04 1.15 15.00; H107 5.19 2.74 14.02"}, "run_times": ["search for the lowest product with the learned potential PET-MAD and D3(BJ), 3 runs (102 to 107 atoms): 549 to 858 s each on 16 vCPUs (AMD EPYC).", "relaxations with the learned potential PET-MAD and D3(BJ) (102 atoms): 252 s on 8 vCPUs (AMD EPYC).", "search for the step's paths with the learned potential PET-MAD and D3(BJ) (107 atoms): 9,063 s on 16 vCPUs (AMD EPYC).", "starts for a second search with the learned potential PET-MAD and D3(BJ) (107 atoms): 634 s on 8 vCPUs (AMD EPYC).", "searches for saddles and their ends with a learned potential, and not DFT (107 atoms): 257 s on one shared H100.", "single points on a second search's paths with the learned potential PET-MAD and D3(BJ) (107 atoms): 173 s on 4 vCPUs (AMD EPYC).", "first guesses at the step's saddles with the learned potential PET-MAD and D3(BJ) (104 atoms): 613 s on 16 vCPUs (AMD EPYC).", "relaxations with a learned potential, and not DFT (104 atoms): 41 s on one shared H100.", "checks of the proposed structures with the learned potential PET-MAD and D3(BJ) (104 atoms): 18 s on 8 vCPUs (Intel Xeon).", "search for adsorbed complexes with the learned potential PET-MAD and D3(BJ), 2 runs (107 atoms): 580 to 670 s each on 16 vCPUs (AMD EPYC, Intel Xeon).", "single points of a molecule or a capped cluster in HSE06-D3(BJ), ωB97M-V, r²SCAN+rVV10, in a triple-zeta basis, in PySCF, 9 runs (2 to 15 atoms): 6 to 126 s each on 8 vCPUs (AMD EPYC).", "CCSD(T) of a molecule or a capped cluster in a triple-zeta basis, with MP2 in a quadruple-zeta one, in PySCF, 4 runs (2 to 10 atoms): 6 to 105 s each on 8 vCPUs (AMD EPYC).", "CCSD(T) of a molecule or a capped cluster in a triple-zeta basis, with MP2 in a quadruple-zeta one, in PySCF, 5 runs (12 to 15 atoms): 180 to 707 s each on 16 vCPUs (AMD EPYC, Intel Xeon)."]}